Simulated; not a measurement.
{"material": "amorphous Al₆₆Hf₂₄Y₁₀ oxide", "family": "amorphous high-κ oxides", "design": {"base": "Al", "second": "Hf", "second_percent": 24, "third": "Y", "third_percent": 10, "fourth": null, "fourth_percent": 0, "nitrogen": 0}, "nominal_atomic_percent": {"Al": 25.19, "Hf": 9.16, "O": 61.83, "Y": 3.82}, "method": "The learned potential PET-MAD-S 1.6 cooled 6 melts of about 100 atoms (starting temperature 3500 to 4500 K) at 76 to 98 K/ps, with its pressure corrected to DFT's, to 45% of their starting temperature, and then to 300 K in a few ps. r²SCAN+rVV10 then relaxed each glass's atoms and volume at 0 K. Springs kept the hot anions from pairing. So fast a quench leaves more disorder than a real glass has, and the composition may really crystallise or unmix. VASP then calculated the cells in r²SCAN+rVV10 at one k-point, without spin. A cell counts as relaxed if no force is over 0.15 eV/Å. A learned potential proposes how the ions follow a strain or a field, and directions in which it slides are pinned. That can leave one cell's modulus a fifth too high. The moduli are Voigt's averages, an upper bound. Neighbours are counted within 1.32 times the cation's usual distance to its three nearest anions, and their means are over the cations. The mean bond length averages each kind of bond's median. The formation energy is from the elements' crystals and molecules, whose runs had their own cutoff and k-meshes, with no correction. The electrons' responses are plain r²SCAN's. The spectrum is of independent electrons on a finer mesh, with the empty bands raised by HSE06's shift. Tauc's line is fitted where α is 30,000 to 200,000 per cm, and no gap is given where it ends well below the cells' lowest transitions. The index is at 633 nm, from ε∞ in a finite field, with that spectrum's dispersion.", "check_against_measurements": {"summary": "Against measurements on dense films and bulk glasses of oxides and oxynitrides, this method's mean error, and its root-mean-square error in a change, were: density 1% low and 5% (45 cases); Young's modulus 18% low and 21% (29 cases); index 1% high and 3% (34 cases); dielectric constant κ 3% low and 37% (76 cases); Tauc gap 13% low and 23% (31 cases, and 1 with no value). Over amorphous materials of all sorts, they were 1% high and 2% for 50 bond lengths, and 1% high and 13% for 53 coordination numbers. No formation energy or thermal conductivity was compared.", "properties": {"density": {"bar": "met", "least_change_taken_as_resolved": "12%"}, "Young's modulus": {"bar": "missed, with an error in a change of 21% (23% among films), against a bar of 11% and 64% for predicting no change", "least_change_taken_as_resolved": "26%"}, "refractive index": {"bar": "missed, with an error in a change of 4.1% among films, against a bar of 3.5% and 19% for predicting no change", "least_change_taken_as_resolved": "7%"}, "dielectric constant κ": {"bar": "missed, with an error in a change of 37% (45% among films), against a bar of 15% and 90% for predicting no change", "least_change_taken_as_resolved": "57%"}, "Tauc gap": {"bar": "missed, with an error in a change of 23%, against a bar of 9% and 39% for predicting no change", "least_change_taken_as_resolved": "26%"}, "mean bond length": {"bar": "missed, with an error in a change of 2.7% among films, against a bar of 2% and 22% for predicting no change", "least_change_taken_as_resolved": "4%"}, "mean coordination number": {"bar": "missed, with an error in a change of 13% (15% among films), against a bar of 10% and 69% for predicting no change", "least_change_taken_as_resolved": "17%"}}}, "density_g_per_cm3": {"mean": 5.169, "standard_error": 0.008, "cells": 6}, "youngs_modulus_gpa": {"mean": 137.09, "standard_error": 5.545, "cells": 6}, "refractive_index": {"mean": 1.817, "standard_error": 0.004, "cells": 4}, "static_dielectric_constant": {"mean": 11.217, "standard_error": 0.289, "cells": 4}, "tauc_gap_ev": {"mean": 5.827, "standard_error": 0.057, "cells": 4}, "mean_coordination": {"mean": 5.179, "standard_error": 0.022, "cells": 6}, "mean_bond_length_angstrom": {"mean": 1.957, "standard_error": 0.003, "cells": 6}, "formation_energy_ev_per_atom": {"mean": -3.412, "standard_error": 0.006, "cells": 6}, "reuss_lower_bound_on_youngs_modulus_gpa": 123.013, "neighbours": {"Al": {"O": {"number": 4.523, "median_distance_angstrom": 1.801}}, "Hf": {"O": {"number": 6.309, "median_distance_angstrom": 2.108}}, "O": {"Al": {"number": 1.841, "median_distance_angstrom": 1.801}, "Hf": {"number": 0.935, "median_distance_angstrom": 2.108}, "Y": {"number": 0.42, "median_distance_angstrom": 2.302}}, "Y": {"O": {"number": 6.783, "median_distance_angstrom": 2.302}}}, "spectrum": {"note": "Near and below the gap it includes the defect states that so fast a quench leaves.", "photon_energy_ev": [4.8, 5.3, 5.8, 6.3, 6.8, 7.3, 7.8, 8.3, 8.8], "epsilon_2": [0.0, 0.003, 0.032, 0.174, 0.567, 1.25, 2.056, 2.707, 3.048]}, "notes_on_the_results": {"remarks": ["HSE06's highest filled and lowest empty levels at Γ, which may be a defect's, lie 5.52, 5.42, 5.24, 5.43 eV apart in the cells. It puts the six levels on each side of the gap 1.15 eV further apart, on average, than r²SCAN does.", "Tauc's line is fitted to the cells' mean r²SCAN spectrum of independent electrons, raised by that much, where α is 30,000 to 200,000 cm⁻¹. α first reaches 10,000 cm⁻¹ at 6.00 eV and 100,000 cm⁻¹ at 6.90 eV.", "The cells' own indices are 1.819, 1.815, 1.826, 1.809, and those cells' mean density is 5.176 g/cm³."]}, "run_times": ["melt and quench on the learned potential PET-MAD-S 1.6 (with VASP's single points, to correct its pressure), 6 runs (97 to 102 atoms): 5,085 to 11,370 s each on 4 vCPUs (AMD EPYC).", "r²SCAN+rVV10 relaxation in VASP, 6 runs (97 to 102 atoms): 248 to 479 s each on 16 vCPUs (AMD EPYC, Intel Xeon).", "r²SCAN response to a field in VASP, 4 runs (97 to 102 atoms): 673 to 2,495 s each on 16 vCPUs (AMD EPYC, Intel Xeon).", "r²SCAN+rVV10 force constants in VASP, 4 runs (97 to 102 atoms): 524 to 740 s each on 16 vCPUs (AMD EPYC, Intel Xeon).", "r²SCAN+rVV10 elastic constants in VASP, 6 runs (97 to 102 atoms): 664 to 1,415 s each on 16 vCPUs (AMD EPYC, Intel Xeon).", "HSE06 levels in VASP, 4 runs (97 to 102 atoms): 156 to 208 s each on 16 vCPUs (AMD EPYC, Intel Xeon).", "r²SCAN optical spectrum in VASP, 4 runs (97 to 102 atoms): 366 to 591 s each on 16 vCPUs (AMD EPYC, Intel Xeon)."]}